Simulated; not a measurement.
{"formula": "ZrNb5", "space_group": "Cmmm", "property": "Bader charges", "method": {"name": "r²SCAN, with Bader's analysis of the density", "program": "our DFT code", "known_error": "In our tests on over 100 crystals, our DFT code's and VASP's mean charges of an element differed by 0.01 e in the median, and by about 0.3 e at most, in perchlorates, where our DFT code's match a calculation with all the electrons."}, "notes": ["A Bader charge is not an oxidation state: in a salt it's usually smaller, and in an alloy it also counts how the atoms share the space.", "Our own script averages the atoms' charges, and gives any maximum of the density on a bond between two like atoms of a non-metal or metalloid to those atoms.", "Electrons between the atoms, as in an electride, count as an atom's unless the density has a maximum there."], "structure": {"cell": {"a": 4.725, "b": 10.081, "c": 4.722}, "sites": [["Zr", "2a", 0, 0, 0], ["Nb", "2c", 0.5, 0, 0.5], ["Nb", "4i", 0, 0.327, 0], ["Nb", "4j", 0, 0.1745, 0.5]], "relaxed_in": "r²SCAN", "starting_structure": "a calculated one from the Alexandria database"}, "values": {"mean_charges_e": {"Zr": 0.84, "Nb": -0.17}, "mean_basin_volumes_Å3": {"Zr": 16.1, "Nb": 19.3}}, "ground_state": {"method": "r²SCAN", "program": "our DFT code", "energy_above_hull_meV_per_atom": 54, "magnetic_order": "none"}, "run_times": {"this_property": ["Our DFT code, r²SCAN single point with Bader charges (6 atoms, 864 k-points): 26 s on 4 vCPUs (AMD EPYC)."]}}